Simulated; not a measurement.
{"formula": "Rb3PbCl5", "space_group": "Pnma", "property": "Bader charges", "method": {"name": "r²SCAN+rVV10, with Bader's analysis of the density", "program": "our DFT code", "known_error": "In our tests on over 100 crystals, our DFT code's and VASP's mean charges of an element differed by 0.01 e in the median, and by about 0.3 e at most, in perchlorates, where our DFT code's match a calculation with all the electrons."}, "notes": ["Sites are numbered by element in the order of the structure's list, and are given only where an element's atoms differ by 0.05 e or more.", "A Bader charge is not an oxidation state: in a salt it's usually smaller, and in an alloy it also counts how the atoms share the space.", "Our own script averages the atoms' charges, and gives any maximum of the density on a bond between two like atoms of a non-metal or metalloid to those atoms.", "The values leave out spin–orbit coupling.", "The remaining notes are on the crystal's structure and ground state.", "Without spin–orbit coupling, the gap in r²SCAN+rVV10 of a halide of Tl or Pb is typically about 10% too narrow.", "With spin–orbit coupling a gap in r²SCAN+rVV10 is usually too narrow, so it needn't be nearer the real one than the gap without."], "caution": "The crystal's structure or ground state is in some doubt; see the notes after the results.", "structure": {"cell": {"a": 8.517, "b": 15.721, "c": 8.269}, "sites": [["Rb", "4c", 0.0817, 0.25, 0.1392], ["Rb", "8d", 0.2397, 0.0466, 0.4695], ["Pb", "4c", 0.425, 0.25, 0.8552], ["Cl", "4c", 0.2256, 0.25, 0.521], ["Cl", "8d", 0.0549, 0.1152, 0.8228], ["Cl", "8d", 0.1089, 0.6238, 0.6301]], "relaxed_in": "r²SCAN+rVV10", "starting_structure": "a measured one from the Crystallography Open Database"}, "values": {"mean_charges_e": {"Rb": 0.86, "Pb": 1.31, "Cl": -0.77}, "charges_of_unlike_sites_e": {"Cl1": -0.73, "Cl2": -0.77, "Cl3": -0.8}, "mean_basin_volumes_Å3": {"Rb": 27.3, "Pb": 24.4, "Cl": 33.6}}, "ground_state": {"method": "r²SCAN+rVV10", "program": "our DFT code", "energy_above_hull_meV_per_atom": 0, "magnetic_order": "none"}, "notes_on_the_results": {"notes": ["The remaining notes are on the crystal's structure and ground state.", "The ground state's band edges weren't searched for again with spin–orbit coupling, so its gap with that may be too wide."]}, "run_times": {"this_property": ["Our DFT code, r²SCAN+rVV10 single point with Bader charges (36 atoms, 48 k-points): 34 s on 16 vCPUs (AMD EPYC)."]}}